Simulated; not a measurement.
{"formula": "Sr2PdPtGa4", "space_group": "Amm2", "property": "plasma frequency and Fermi velocity", "method": {"name": "r²SCAN", "program": "The DFT code and BoltzTraP2 26.3.1", "known_error": "In our tests on 28 metals, its plasma frequencies missed the measured ones by 13% in the median and were mostly too high, most of all in the magnets Fe and FeSn, at 1.7 and 2.6 times the measured."}, "notes": ["BoltzTraP2 interpolated the bands from 505 irreducible k-points. The sums over the Fermi surface are at 300 K, without spin–orbit coupling. The plasma frequency is Drude's, unscreened. All electrons are taken to have one mean free path λ, which isn't calculated. Correlations that make electrons heavier are left out."], "structure": {"cell": {"a": 7.359, "b": 4.21, "c": 11.228}, "sites": [["Sr", "2a", 0, 0, 0], ["Sr", "2b", 0.5, 0, 0.1071], ["Pd", "2a", 0, 0, 0.2726], ["Pt", "2b", 0.5, 0, 0.8332], ["Ga", "4c", 0.1921, 0, 0.7226], ["Ga", "4c", 0.3082, 0, 0.3826]], "relaxed_in": "r²SCAN", "starting_structure": "a calculated one from the Open Quantum Materials Database"}, "values": {"plasma_frequency_eV": 4.25, "rms_fermi_velocity_1e5_m_per_s": 5.85, "resistivity_times_mean_free_path_1e-16_ohm_m2": 17.1, "lowest_plasma_frequency_eV": 3.77, "highest_plasma_frequency_eV": 4.69, "resistivity_times_mean_free_path_along_best_axis_1e-16_ohm_m2": 13.9, "resistivity_times_mean_free_path_along_worst_axis_1e-16_ohm_m2": 20.8}, "ground_state": {"method": "r²SCAN", "program": "dft", "energy_above_hull_meV_per_atom": 37, "magnetic_order": "none"}, "notes_on_the_results": {"notes": ["The plasma frequency is 4.69 eV along b, 4.23 along a and 3.77 along c, with a root mean square of 4.25. On their own k-mesh, these sums have 0.44 states per eV and atom at the Fermi level.", "The resistivity times λ is 13.9 × 10⁻¹⁶ Ω m² along b, 18.1 along a and 20.8 along c, with a harmonic mean of 17.1."]}, "run_times": {"this_property": ["r²SCAN single point with band energies (8 atoms, 300 k-points, bands at 102 k-points): 34 s on 4 vCPUs (AMD EPYC).", "r²SCAN single point with band energies, 4 runs (8 atoms, 300 k-points): from 17 s (bands at 228 k-points) to 23 s (bands at 320 k-points) on 16 vCPUs (AMD EPYC), summing to 80 s.", "BoltzTraP2, band interpolation and Boltzmann transport, 3 runs (8 atoms, 6 bands): from 5 s (102 irreducible k-points) to 7 s (505 irreducible k-points) on 4 vCPUs (AMD EPYC), summing to 18 s.", "Together these used 25 vCPU-minutes."]}}